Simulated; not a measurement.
{"material": "amorphous Al₀.₇Ti₀.₃O₁.₄₁N₀.₁₆ on 4H-SiC", "family": "amorphous insulators on GaN and silicon carbide", "design": {"channel": "4H-SiC", "host": "Al", "guest": "Ti", "share": 0.3, "nitrogen": 0.1}, "what": "one periodic stack of amorphous Al₀.₇Ti₀.₃O₁.₄₁N₀.₁₆ and 4H-SiC(0001), with two interfaces", "formula": "Al30Ti13C120H24N8O71Si120", "method": "Quenched from the melt with the learned potential PET-MAD, and partly relaxed in r²SCAN with the channel's inner planes held. The barriers use this stack's line-up, HSE06 edges for the channel, and dielectric-dependent PBE0 edges for the vibrating glass. The channel is two mirrored halves, whose backs are capped with hydrogen and face each other across a gap.", "check_against_measurements": {"summary": "Barriers for holes were compared with 18 photoemission values from three groups, mostly of simple oxides on GaN. A change of insulator within one group's values was 0.63 eV off, against 1.03 eV for predicting no change, but among the metal oxides alone it was hardly better than predicting no change. Barriers for electrons failed the same check (1.6 eV off, no better than no change), and oxynitrides, the interface's own dipole and the other properties are unchecked.", "properties": {"barrier for holes": {"bar": "missed, with an error in a change of 0.63 eV, where 0.5 was allowed and predicting no change gives 1.03", "least_change_taken_as_resolved": "0.65 eV"}}, "failed": {"barrier for electrons": "an error in a change of 1.63 eV, against a bar of 0.50 and 1.60 for predicting no change"}}, "known_limit": "Against 12 measured cases on GaN and SiC, ten of this method's conduction edges were within about 0.8 eV, as often high as low. MgO's was about 3 eV too low, and that of an oxide of Al and Ti 1.5 eV too high. So a change in the barrier for electrons between insulators was no better than predicting none.", "caveats": ["By our own rule, a cell is partly crystallised if its cations' strongest Bragg peak is over half a perfect crystal's. Glassy ones have 0.15 to 0.4 of it, and some lie between.", "The hybrid's gaps of these glasses can miss those of real films by about 2 eV either way. Silica's is 9.9 eV against a measured 8.9 (Afanas'ev and Stesmans, 2000), and MgO's barriers on GaN are 2.3 eV for holes and 0.1 for electrons, against a measured 1.2 and 2.8 (Supardan and colleagues, 2019)."], "why_null": "On GaN, this method put the conduction edge about 3 eV too low for MgO, and 1.5 eV too high for an oxide of Al and Ti, so it gives no barrier for electrons for insulators like those.", "against_photoemission": "This very pair wasn't compared. In the check's Al₂O₃ on 4H-SiC, the insulator's conduction edge over the channel's valence edge is 0.82 eV below one group's measured value, and the barrier for holes is 0.71 eV above one group's measured value. Nitrogen moves the valence edge, and this design may miss by another amount.", "quench_ps": 13.8, "partly_crystallised": false, "strongest_bragg_peak_of_the_cations": 0.197, "barriers_ev": {"electrons": null, "holes": 1.937}, "r2scan_gap_at_one_k_point_ev": 0.853, "largest_force_left_ev_angstrom": 0.338, "structure_from_learned_potential": {"lattice_angstrom": [[9.228, 5.328, 0.0], [-9.228, 5.328, 0.0], [0.0, 0.0, 44.841]], "sites_fractional": [["Si", 0.9964, 0.4998, 0.6115], ["Si", 0.1639, 0.8305, 0.6116], ["Si", 0.9919, 0.9958, 0.6138], ["Si", 0.164, 0.3322, 0.6118], ["Si", 0.333, 0.6681, 0.6092], ["Si", 0.3308, 0.1611, 0.6128], ["Si", 0.4923, 0.4982, 0.6121], ["Si", 0.6652, 0.8317, 0.6098], ["Si", 0.5023, 0.9995, 0.6122], ["Si", 0.6653, 0.3323, 0.6116], ["Si", 0.8311, 0.6651, 0.6108], ["Si", 0.8357, 0.1672, 0.6099], ["C", 0.1641, 0.6654, 0.5971], ["C", 0.3328, 0.9965, 0.5981], ["C", 0.1622, 0.1622, 0.599], ["C", 0.3297, 0.4984, 0.5966], ["C", 0.5008, 0.8344, 0.5963], ["C", 0.4968, 0.3322, 0.5987], ["C", 0.6626, 0.6623, 0.5974], ["C", 0.8315, 0.9979, 0.5967], ["C", 0.6667, 0.1669, 0.5974], ["C", 0.8305, 0.499, 0.597], ["C", 0.9982, 0.8338, 0.5978], ["C", 0.0005, 0.3358, 0.597], ["Si", 0.1659, 0.6663, 0.555], ["Si", 0.3331, 0.9993, 0.5556], ["Si", 0.1654, 0.1652, 0.556], ["Si", 0.3326, 0.4994, 0.5549], ["Si", 0.5004, 0.8341, 0.5547], ["Si", 0.4993, 0.3333, 0.5558], ["Si", 0.6656, 0.6653, 0.5551], ["Si", 0.8334, 0.9996, 0.5549], ["Si", 0.6664, 0.1666, 0.5552], ["Si", 0.8327, 0.4997, 0.5551], ["Si", 1.0, 0.8342, 0.5555], ["Si", 0.0005, 0.3343, 0.5551], ["C", 0.1667, 0.5, 0.5411], ["C", 0.3333, 0.8333, 0.5411], ["C", 0.1667, 1.0, 0.5411], ["C", 0.3333, 0.3333, 0.5411], ["C", 0.5, 0.6667, 0.5411], ["C", 0.5, 0.1667, 0.5411], ["C", 0.6667, 0.5, 0.5411], ["C", 0.8333, 0.8333, 0.5411], ["C", 0.6667, 1.0, 0.5411], ["C", 0.8333, 0.3333, 0.5411], ["C", 0.0, 0.6667, 0.5411], ["C", 0.0, 0.1667, 0.5411], ["Si", 0.1667, 0.5, 0.4988], ["Si", 0.3333, 0.8333, 0.4988], ["Si", 0.1667, 1.0, 0.4988], ["Si", 0.3333, 0.3333, 0.4988], ["Si", 0.5, 0.6667, 0.4988], ["Si", 0.5, 0.1667, 0.4988], ["Si", 0.6667, 0.5, 0.4988], ["Si", 0.8333, 0.8333, 0.4988], ["Si", 0.6667, 1.0, 0.4988], ["Si", 0.8333, 0.3333, 0.4988], ["Si", 0.0, 0.6667, 0.4988], ["Si", 0.0, 0.1667, 0.4988], ["C", 0.1667, 0.6667, 0.4848], ["C", 0.3333, 0.0, 0.4848], ["C", 0.1667, 0.1667, 0.4848], ["C", 0.3333, 0.5, 0.4848], ["C", 0.5, 0.8333, 0.4848], ["C", 0.5, 0.3333, 0.4848], ["C", 0.6667, 0.6667, 0.4848], ["C", 0.8333, 0.0, 0.4848], ["C", 0.6667, 0.1667, 0.4848], ["C", 0.8333, 0.5, 0.4848], ["C", 0.0, 0.8333, 0.4848], ["C", 0.0, 0.3333, 0.4848], ["Si", 0.1667, 0.6667, 0.4427], ["Si", 0.3333, 0.0, 0.4427], ["Si", 0.1667, 0.1667, 0.4427], ["Si", 0.3333, 0.5, 0.4427], ["Si", 0.5, 0.8333, 0.4427], ["Si", 0.5, 0.3333, 0.4427], ["Si", 0.6667, 0.6667, 0.4427], ["Si", 0.8333, 0.0, 0.4427], ["Si", 0.6667, 0.1667, 0.4427], ["Si", 0.8333, 0.5, 0.4427], ["Si", 0.0, 0.8333, 0.4427], ["Si", 0.0, 0.3333, 0.4427], ["C", 1.0, 0.5, 0.4288], ["C", 0.1667, 0.8333, 0.4288], ["C", 0.0, 0.0, 0.4288], ["C", 0.1667, 0.3333, 0.4288], ["C", 0.3333, 0.6667, 0.4288], ["C", 0.3333, 0.1667, 0.4288], ["C", 0.5, 0.5, 0.4288], ["C", 0.6667, 0.8333, 0.4288], ["C", 0.5, 1.0, 0.4288], ["C", 0.6667, 0.3333, 0.4288], ["C", 0.8333, 0.6667, 0.4288], ["C", 0.8333, 0.1667, 0.4288], ["Si", 1.0, 0.5, 0.3865], ["Si", 0.1667, 0.8333, 0.3865], ["Si", 0.0, 0.0, 0.3865], ["Si", 0.1667, 0.3333, 0.3865], ["Si", 0.3333, 0.6667, 0.3865], ["Si", 0.3333, 0.1667, 0.3865], ["Si", 0.5, 0.5, 0.3865], ["Si", 0.6667, 0.8333, 0.3865], ["Si", 0.5, 1.0, 0.3865], ["Si", 0.6667, 0.3333, 0.3865], ["Si", 0.8333, 0.6667, 0.3865], ["Si", 0.8333, 0.1667, 0.3865], ["C", 0.1667, 0.6667, 0.3725], ["C", 0.3333, 0.0, 0.3725], ["C", 0.1667, 0.1667, 0.3725], ["C", 0.3333, 0.5, 0.3725], ["C", 0.5, 0.8333, 0.3725], ["C", 0.5, 0.3333, 0.3725], ["C", 0.6667, 0.6667, 0.3725], ["C", 0.8333, 0.0, 0.3725], ["C", 0.6667, 0.1667, 0.3725], ["C", 0.8333, 0.5, 0.3725], ["C", 0.0, 0.8333, 0.3725], ["C", 0.0, 0.3333, 0.3725], ["H", 0.1667, 0.6667, 0.3486], ["H", 0.3333, 0.0, 0.3486], ["H", 0.1667, 0.1667, 0.3486], ["H", 0.3333, 0.5, 0.3486], ["H", 0.5, 0.8333, 0.3486], ["H", 0.5, 0.3333, 0.3486], ["H", 0.6667, 0.6667, 0.3486], ["H", 0.8333, 0.0, 0.3486], ["H", 0.6667, 0.1667, 0.3486], ["H", 0.8333, 0.5, 0.3486], ["H", 0.0, 0.8333, 0.3486], ["H", 0.0, 0.3333, 0.3486], ["Si", 0.9973, 0.5026, 0.0016], ["Si", 0.1675, 0.8404, 0.9995], ["Si", 0.0013, 0.0038, 0.9994], ["Si", 0.1679, 0.3387, 0.9997], ["Si", 0.3339, 0.6766, 0.9984], ["Si", 0.3405, 0.1772, 0.9979], ["Si", 0.5022, 0.5116, 0.0011], ["Si", 0.6725, 0.8417, 0.0017], ["Si", 0.5089, 0.0079, 0.9998], ["Si", 0.6625, 0.3404, 0.9972], ["Si", 0.8348, 0.6716, 0.0009], ["Si", 0.8349, 0.1724, 0.0015], ["C", 0.1655, 0.6714, 0.0133], ["C", 0.3385, 0.0065, 0.0127], ["C", 0.1692, 0.1708, 0.0127], ["C", 0.3331, 0.5078, 0.0133], ["C", 0.5028, 0.8391, 0.014], ["C", 0.5015, 0.3424, 0.0136], ["C", 0.6696, 0.6742, 0.0149], ["C", 0.8375, 0.0072, 0.0146], ["C", 0.6691, 0.1764, 0.0136], ["C", 0.8306, 0.502, 0.0141], ["C", 0.0013, 0.8388, 0.0142], ["C", 0.0013, 0.3378, 0.0148], ["Si", 0.1666, 0.6676, 0.0558], ["Si", 0.3344, 0.0013, 0.0554], ["Si", 0.1673, 0.1672, 0.0554], ["Si", 0.3331, 0.5013, 0.0558], ["Si", 0.5, 0.8341, 0.0561], ["Si", 0.5003, 0.3345, 0.0558], ["Si", 0.6671, 0.6677, 0.0566], ["Si", 0.8344, 0.0012, 0.0566], ["Si", 0.6668, 0.169, 0.0559], ["Si", 0.8321, 0.4995, 0.0561], ["Si", 0.0004, 0.8344, 0.0562], ["Si", 0.0002, 0.3339, 0.0566], ["C", 0.1667, 0.5, 0.0701], ["C", 0.3333, 0.8333, 0.0701], ["C", 0.1667, 1.0, 0.0701], ["C", 0.3333, 0.3333, 0.0701], ["C", 0.5, 0.6667, 0.0701], ["C", 0.5, 0.1667, 0.0701], ["C", 0.6667, 0.5, 0.0701], ["C", 0.8333, 0.8333, 0.0701], ["C", 0.6667, 1.0, 0.0701], ["C", 0.8333, 0.3333, 0.0701], ["C", 0.0, 0.6667, 0.0701], ["C", 0.0, 0.1667, 0.0701], ["Si", 0.1667, 0.5, 0.1123], ["Si", 0.3333, 0.8333, 0.1123], ["Si", 0.1667, 1.0, 0.1123], ["Si", 0.3333, 0.3333, 0.1123], ["Si", 0.5, 0.6667, 0.1123], ["Si", 0.5, 0.1667, 0.1123], ["Si", 0.6667, 0.5, 0.1123], ["Si", 0.8333, 0.8333, 0.1123], ["Si", 0.6667, 1.0, 0.1123], ["Si", 0.8333, 0.3333, 0.1123], ["Si", 0.0, 0.6667, 0.1123], ["Si", 0.0, 0.1667, 0.1123], ["C", 0.1667, 0.6667, 0.1264], ["C", 0.3333, 0.0, 0.1264], ["C", 0.1667, 0.1667, 0.1264], ["C", 0.3333, 0.5, 0.1264], ["C", 0.5, 0.8333, 0.1264], ["C", 0.5, 0.3333, 0.1264], ["C", 0.6667, 0.6667, 0.1264], ["C", 0.8333, 0.0, 0.1264], ["C", 0.6667, 0.1667, 0.1264], ["C", 0.8333, 0.5, 0.1264], ["C", 0.0, 0.8333, 0.1264], ["C", 0.0, 0.3333, 0.1264], ["Si", 0.1667, 0.6667, 0.1685], ["Si", 0.3333, 0.0, 0.1685], ["Si", 0.1667, 0.1667, 0.1685], ["Si", 0.3333, 0.5, 0.1685], ["Si", 0.5, 0.8333, 0.1685], ["Si", 0.5, 0.3333, 0.1685], ["Si", 0.6667, 0.6667, 0.1685], ["Si", 0.8333, 0.0, 0.1685], ["Si", 0.6667, 0.1667, 0.1685], ["Si", 0.8333, 0.5, 0.1685], ["Si", 0.0, 0.8333, 0.1685], ["Si", 0.0, 0.3333, 0.1685], ["C", 1.0, 0.5, 0.1824], ["C", 0.1667, 0.8333, 0.1824], ["C", 0.0, 0.0, 0.1824], ["C", 0.1667, 0.3333, 0.1824], ["C", 0.3333, 0.6667, 0.1824], ["C", 0.3333, 0.1667, 0.1824], ["C", 0.5, 0.5, 0.1824], ["C", 0.6667, 0.8333, 0.1824], ["C", 0.5, 1.0, 0.1824], ["C", 0.6667, 0.3333, 0.1824], ["C", 0.8333, 0.6667, 0.1824], ["C", 0.8333, 0.1667, 0.1824], ["Si", 1.0, 0.5, 0.2246], ["Si", 0.1667, 0.8333, 0.2246], ["Si", 0.0, 0.0, 0.2246], ["Si", 0.1667, 0.3333, 0.2246], ["Si", 0.3333, 0.6667, 0.2246], ["Si", 0.3333, 0.1667, 0.2246], ["Si", 0.5, 0.5, 0.2246], ["Si", 0.6667, 0.8333, 0.2246], ["Si", 0.5, 1.0, 0.2246], ["Si", 0.6667, 0.3333, 0.2246], ["Si", 0.8333, 0.6667, 0.2246], ["Si", 0.8333, 0.1667, 0.2246], ["C", 0.1667, 0.6667, 0.2387], ["C", 0.3333, 0.0, 0.2387], ["C", 0.1667, 0.1667, 0.2387], ["C", 0.3333, 0.5, 0.2387], ["C", 0.5, 0.8333, 0.2387], ["C", 0.5, 0.3333, 0.2387], ["C", 0.6667, 0.6667, 0.2387], ["C", 0.8333, 0.0, 0.2387], ["C", 0.6667, 0.1667, 0.2387], ["C", 0.8333, 0.5, 0.2387], ["C", 0.0, 0.8333, 0.2387], ["C", 0.0, 0.3333, 0.2387], ["H", 0.1667, 0.6667, 0.2625], ["H", 0.3333, 0.0, 0.2625], ["H", 0.1667, 0.1667, 0.2625], ["H", 0.3333, 0.5, 0.2625], ["H", 0.5, 0.8333, 0.2625], ["H", 0.5, 0.3333, 0.2625], ["H", 0.6667, 0.6667, 0.2625], ["H", 0.8333, 0.0, 0.2625], ["H", 0.6667, 0.1667, 0.2625], ["H", 0.8333, 0.5, 0.2625], ["H", 0.0, 0.8333, 0.2625], ["H", 0.0, 0.3333, 0.2625], ["O", 0.0644, 0.2132, 0.7042], ["Ti", 0.0127, 0.6678, 0.6717], ["O", 0.5457, 0.8301, 0.9218], ["O", 0.0384, 0.7834, 0.7577], ["O", 0.8408, 0.1731, 0.9642], ["O", 0.416, 0.8394, 0.8564], ["Al", 0.1396, 0.9642, 0.8304], ["O", 0.2283, 0.7121, 0.9058], ["N", 0.441, 0.4474, 0.7958], ["O", 0.9947, 0.9924, 0.9623], ["Al", 0.6573, 0.6593, 0.8811], ["O", 0.2508, 0.2421, 0.7569], ["Al", 0.083, 0.1784, 0.8363], ["O", 0.3315, 0.5492, 0.6963], ["O", 0.0593, 0.6271, 0.8634], ["Al", 0.3543, 0.1339, 0.6863], ["Al", 0.5731, 0.0207, 0.6848], ["O", 0.6662, 0.8172, 0.6465], ["Al", 0.2436, 0.0121, 0.9423], ["Al", 0.2643, 0.3903, 0.7745], ["Al", 0.5718, 0.8501, 0.8399], ["O", 0.5597, 0.7535, 0.752], ["O", 0.4711, 0.1868, 0.8211], ["O", 0.3539, 0.6825, 0.6452], ["O", 0.6812, 0.1484, 0.9145], ["O", 0.9853, 0.5119, 0.648], ["O", 0.7952, 0.4676, 0.7059], ["O", 0.4898, 0.5592, 0.8572], ["O", 0.3524, 0.0639, 0.7618], ["Al", 0.5286, 0.1394, 0.744], ["O", 0.1498, 0.3406, 0.9637], ["O", 0.1674, 0.8532, 0.9633], ["O", 0.515, 0.0009, 0.6482], ["O", 0.8061, 0.3404, 0.8597], ["Ti", 0.3882, 0.2137, 0.7882], ["O", 0.8229, 0.9387, 0.7013], ["Al", 0.3736, 0.8141, 0.9314], ["Al", 0.7656, 0.3924, 0.7842], ["Al", 0.0494, 0.5627, 0.9009], ["O", 0.0938, 0.6245, 0.7044], ["O", 0.6357, 0.0484, 0.8336], ["O", 0.7621, 0.1529, 0.6941], ["Al", 0.4977, 0.3856, 0.9388], ["N", 0.1758, 0.4766, 0.7562], ["Ti", 0.6069, 0.6606, 0.7824], ["O", 0.5962, 0.2943, 0.7674], ["O", 0.0071, 0.7963, 0.819], ["O", 0.3358, 0.698, 0.9627], ["Al", 0.8003, 0.2157, 0.8311], ["Al", 0.1917, 0.172, 0.7209], ["O", 0.8183, 0.5202, 0.8131], ["Al", 0.0595, 0.4454, 0.7897], ["Ti", 0.2307, 0.6051, 0.7244], ["Al", 0.2081, 0.9049, 0.741], ["O", 0.7012, 0.8231, 0.8584], ["N", 0.274, 0.9771, 0.8586], ["Al", 0.8317, 0.5145, 0.9467], ["O", 0.8392, 0.6741, 0.6475], ["Al", 0.9979, 0.3332, 0.9484], ["O", 0.2521, 0.26, 0.8601], ["N", 0.5282, 0.1547, 0.7025], ["Al", 0.3089, 0.3968, 0.6734], ["Ti", 0.8558, 0.2312, 0.8899], ["O", 0.9317, 0.193, 0.8511], ["Al", 0.6055, 0.7024, 0.9379], ["Ti", 0.9393, 0.9551, 0.9231], ["Ti", 0.2985, 0.1366, 0.8833], ["Ti", 0.8699, 0.6336, 0.733], ["Al", 0.818, 0.7999, 0.6728], ["N", 0.6537, 0.3508, 0.957], ["O", 0.722, 0.6321, 0.7517], ["O", 0.8669, 0.3038, 0.7968], ["Ti", 0.3616, 0.4338, 0.8341], ["O", 0.7788, 0.7855, 0.9148], ["O", 0.1439, 0.0313, 0.9108], ["O", 0.9265, 0.7496, 0.6979], ["O", 0.5846, 0.0207, 0.7577], ["O", 0.5443, 0.0212, 0.9632], ["O", 0.7972, 0.6498, 0.8615], ["Al", 0.8694, 0.5358, 0.8516], ["O", 0.5111, 0.5319, 0.9643], ["O", 0.6405, 0.6814, 0.6933], ["O", 0.1671, 0.3312, 0.648], ["O", 0.3433, 0.292, 0.6975], ["O", 0.559, 0.5474, 0.9131], ["O", 0.5288, 0.8486, 0.6978], ["O", 0.8601, 0.1719, 0.6453], ["O", 0.3023, 0.7932, 0.7433], ["O", 0.5078, 0.7537, 0.8053], ["O", 0.3358, 0.1524, 0.6483], ["O", 0.8907, 0.5556, 0.911], ["Ti", 0.4926, 0.6912, 0.6706], ["O", 0.9585, 0.9781, 0.6509], ["Al", 0.5382, 0.1611, 0.9346], ["O", 0.462, 0.2513, 0.9063], ["Al", 0.4449, 0.0127, 0.8341], ["N", 0.3597, 0.1899, 0.9598], ["O", 0.4681, 0.5047, 0.6491], ["O", 0.9741, 0.4803, 0.9643], ["O", 0.1989, 0.1259, 0.8099], ["O", 0.3759, 0.9861, 0.9224], ["Al", 0.2397, 0.7841, 0.8685], ["Al", 0.6553, 0.8157, 0.7186], ["Al", 0.9934, 0.6686, 0.7916], ["O", 0.7588, 0.7709, 0.8034], ["O", 0.8317, 0.66, 0.9649], ["O", 0.109, 0.6102, 0.8043], ["O", 0.6714, 0.3312, 0.6481], ["N", 0.2041, 0.0124, 0.7106], ["N", 0.0055, 0.3739, 0.9089], ["Al", 0.6891, 0.0089, 0.9388], ["O", 0.3692, 0.9044, 0.8022], ["O", 0.1579, 0.3574, 0.8118], ["Ti", 0.7185, 0.306, 0.6856], ["O", 0.6879, 0.8534, 0.9651], ["Al", 0.851, 0.8097, 0.8379], ["Ti", 0.9165, 0.1139, 0.6798], ["Ti", 0.451, 0.8523, 0.7742], ["O", 0.8622, 0.0666, 0.9146], ["O", 0.9043, 0.5177, 0.7612], ["O", 0.1471, 0.8108, 0.6483], ["O", 0.0018, 0.9904, 0.8483]]}, "structure_after_r2scan": {"lattice_angstrom": [[9.228, 5.328, 0.0], [-9.228, 5.328, 0.0], [0.0, 0.0, 44.841]], "sites_fractional": [["Si", 0.997, 0.4973, 0.6107], ["Si", 0.1644, 0.8284, 0.6111], ["Si", 0.9916, 0.9934, 0.6134], ["Si", 0.1643, 0.3294, 0.6116], ["Si", 0.3329, 0.6654, 0.609], ["Si", 0.3306, 0.1587, 0.6122], ["Si", 0.492, 0.4944, 0.6114], ["Si", 0.6644, 0.8286, 0.6098], ["Si", 0.5021, 0.9967, 0.6114], ["Si", 0.6649, 0.3298, 0.6109], ["Si", 0.8318, 0.6626, 0.6105], ["Si", 0.8353, 0.1661, 0.6104], ["C", 0.1645, 0.6635, 0.5969], ["C", 0.3327, 0.9946, 0.5978], ["C", 0.1622, 0.16, 0.5988], ["C", 0.3295, 0.4962, 0.5964], ["C", 0.5004, 0.8316, 0.5961], ["C", 0.4964, 0.3295, 0.5982], ["C", 0.663, 0.6601, 0.5974], ["C", 0.8307, 0.9966, 0.597], ["C", 0.6668, 0.1648, 0.5972], ["C", 0.8307, 0.4969, 0.5968], ["C", 0.9985, 0.8318, 0.5977], ["C", 0.0005, 0.3332, 0.597], ["Si", 0.1661, 0.666, 0.5549], ["Si", 0.333, 0.9988, 0.5554], ["Si", 0.1652, 0.1647, 0.5559], ["Si", 0.3325, 0.499, 0.5548], ["Si", 0.5004, 0.8336, 0.5546], ["Si", 0.4992, 0.3328, 0.5555], ["Si", 0.6657, 0.6649, 0.5551], ["Si", 0.8331, 0.9994, 0.555], ["Si", 0.6667, 0.1662, 0.5551], ["Si", 0.8327, 0.4993, 0.5549], ["Si", 0.0001, 0.8339, 0.5554], ["Si", 0.0005, 0.3338, 0.555], ["C", 0.1667, 0.5, 0.5411], ["C", 0.3333, 0.8333, 0.5411], ["C", 0.1667, 1.0, 0.5411], ["C", 0.3333, 0.3333, 0.5411], ["C", 0.5, 0.6667, 0.5411], ["C", 0.5, 0.1667, 0.5411], ["C", 0.6667, 0.5, 0.5411], ["C", 0.8333, 0.8333, 0.5411], ["C", 0.6667, 1.0, 0.5411], ["C", 0.8333, 0.3333, 0.5411], ["C", 0.0, 0.6667, 0.5411], ["C", 0.0, 0.1667, 0.5411], ["Si", 0.1667, 0.5, 0.4988], ["Si", 0.3333, 0.8333, 0.4988], ["Si", 0.1667, 1.0, 0.4988], ["Si", 0.3333, 0.3333, 0.4988], ["Si", 0.5, 0.6667, 0.4988], ["Si", 0.5, 0.1667, 0.4988], ["Si", 0.6667, 0.5, 0.4988], ["Si", 0.8333, 0.8333, 0.4988], ["Si", 0.6667, 1.0, 0.4988], ["Si", 0.8333, 0.3333, 0.4988], ["Si", 0.0, 0.6667, 0.4988], ["Si", 0.0, 0.1667, 0.4988], ["C", 0.1667, 0.6667, 0.4848], ["C", 0.3333, 0.0, 0.4848], ["C", 0.1667, 0.1667, 0.4848], ["C", 0.3333, 0.5, 0.4848], ["C", 0.5, 0.8333, 0.4848], ["C", 0.5, 0.3333, 0.4848], ["C", 0.6667, 0.6667, 0.4848], ["C", 0.8333, 0.0, 0.4848], ["C", 0.6667, 0.1667, 0.4848], ["C", 0.8333, 0.5, 0.4848], ["C", 0.0, 0.8333, 0.4848], ["C", 0.0, 0.3333, 0.4848], ["Si", 0.1667, 0.6667, 0.4427], ["Si", 0.3333, 0.0, 0.4427], ["Si", 0.1667, 0.1667, 0.4427], ["Si", 0.3333, 0.5, 0.4427], ["Si", 0.5, 0.8333, 0.4427], ["Si", 0.5, 0.3333, 0.4427], ["Si", 0.6667, 0.6667, 0.4427], ["Si", 0.8333, 0.0, 0.4427], ["Si", 0.6667, 0.1667, 0.4427], ["Si", 0.8333, 0.5, 0.4427], ["Si", 0.0, 0.8333, 0.4427], ["Si", 0.0, 0.3333, 0.4427], ["C", 1.0, 0.5, 0.4288], ["C", 0.1667, 0.8333, 0.4288], ["C", 0.0, 0.0, 0.4288], ["C", 0.1667, 0.3333, 0.4288], ["C", 0.3333, 0.6667, 0.4288], ["C", 0.3333, 0.1667, 0.4288], ["C", 0.5, 0.5, 0.4288], ["C", 0.6667, 0.8333, 0.4288], ["C", 0.5, 1.0, 0.4288], ["C", 0.6667, 0.3333, 0.4288], ["C", 0.8333, 0.6667, 0.4288], ["C", 0.8333, 0.1667, 0.4288], ["Si", 1.0, 0.5, 0.3865], ["Si", 0.1667, 0.8333, 0.3865], ["Si", 0.0, 0.0, 0.3865], ["Si", 0.1667, 0.3333, 0.3865], ["Si", 0.3333, 0.6667, 0.3865], ["Si", 0.3333, 0.1667, 0.3865], ["Si", 0.5, 0.5, 0.3865], ["Si", 0.6667, 0.8333, 0.3865], ["Si", 0.5, 1.0, 0.3865], ["Si", 0.6667, 0.3333, 0.3865], ["Si", 0.8333, 0.6667, 0.3865], ["Si", 0.8333, 0.1667, 0.3865], ["C", 0.1667, 0.6667, 0.3725], ["C", 0.3333, 0.0, 0.3725], ["C", 0.1667, 0.1667, 0.3725], ["C", 0.3333, 0.5, 0.3725], ["C", 0.5, 0.8333, 0.3725], ["C", 0.5, 0.3333, 0.3725], ["C", 0.6667, 0.6667, 0.3725], ["C", 0.8333, 0.0, 0.3725], ["C", 0.6667, 0.1667, 0.3725], ["C", 0.8333, 0.5, 0.3725], ["C", 0.0, 0.8333, 0.3725], ["C", 0.0, 0.3333, 0.3725], ["H", 0.1667, 0.6667, 0.3486], ["H", 0.3333, 0.0, 0.3486], ["H", 0.1667, 0.1667, 0.3486], ["H", 0.3333, 0.5, 0.3486], ["H", 0.5, 0.8333, 0.3486], ["H", 0.5, 0.3333, 0.3486], ["H", 0.6667, 0.6667, 0.3486], ["H", 0.8333, 0.0, 0.3486], ["H", 0.6667, 0.1667, 0.3486], ["H", 0.8333, 0.5, 0.3486], ["H", 0.0, 0.8333, 0.3486], ["H", 0.0, 0.3333, 0.3486], ["Si", 0.9963, 0.5003, 0.0018], ["Si", 0.1668, 0.836, 0.0004], ["Si", 0.0022, 0.0017, 0.0001], ["Si", 0.1668, 0.3365, 0.9999], ["Si", 0.3325, 0.6733, 0.9988], ["Si", 0.3386, 0.1752, 0.9983], ["Si", 0.501, 0.5096, 0.0008], ["Si", 0.6715, 0.839, 0.0012], ["Si", 0.5052, 0.0042, 0.0002], ["Si", 0.661, 0.3385, 0.9974], ["Si", 0.8352, 0.67, 0.0007], ["Si", 0.8329, 0.1692, 0.0016], ["C", 0.1646, 0.6682, 0.0137], ["C", 0.3367, 0.0043, 0.0132], ["C", 0.1686, 0.1697, 0.0131], ["C", 0.3324, 0.5054, 0.0133], ["C", 0.5023, 0.8367, 0.0138], ["C", 0.5002, 0.3408, 0.0137], ["C", 0.6693, 0.6723, 0.0144], ["C", 0.8366, 0.0044, 0.0143], ["C", 0.6672, 0.1733, 0.0135], ["C", 0.8301, 0.5005, 0.0142], ["C", 0.001, 0.8364, 0.0145], ["C", 0.9998, 0.3354, 0.0148], ["Si", 0.1663, 0.6668, 0.056], ["Si", 0.3341, 0.001, 0.0556], ["Si", 0.1672, 0.167, 0.0556], ["Si", 0.3329, 0.5009, 0.0558], ["Si", 0.5001, 0.8336, 0.056], ["Si", 0.5001, 0.3344, 0.0558], ["Si", 0.6671, 0.6675, 0.0564], ["Si", 0.8342, 0.0006, 0.0564], ["Si", 0.6666, 0.1685, 0.0559], ["Si", 0.8319, 0.4992, 0.0562], ["Si", 0.0001, 0.8338, 0.0563], ["Si", 0.9999, 0.3334, 0.0566], ["C", 0.1667, 0.5, 0.0701], ["C", 0.3333, 0.8333, 0.0701], ["C", 0.1667, 1.0, 0.0701], ["C", 0.3333, 0.3333, 0.0701], ["C", 0.5, 0.6667, 0.0701], ["C", 0.5, 0.1667, 0.0701], ["C", 0.6667, 0.5, 0.0701], ["C", 0.8333, 0.8333, 0.0701], ["C", 0.6667, 1.0, 0.0701], ["C", 0.8333, 0.3333, 0.0701], ["C", 0.0, 0.6667, 0.0701], ["C", 0.0, 0.1667, 0.0701], ["Si", 0.1667, 0.5, 0.1123], ["Si", 0.3333, 0.8333, 0.1123], ["Si", 0.1667, 1.0, 0.1123], ["Si", 0.3333, 0.3333, 0.1123], ["Si", 0.5, 0.6667, 0.1123], ["Si", 0.5, 0.1667, 0.1123], ["Si", 0.6667, 0.5, 0.1123], ["Si", 0.8333, 0.8333, 0.1123], ["Si", 0.6667, 1.0, 0.1123], ["Si", 0.8333, 0.3333, 0.1123], ["Si", 0.0, 0.6667, 0.1123], ["Si", 0.0, 0.1667, 0.1123], ["C", 0.1667, 0.6667, 0.1264], ["C", 0.3333, 0.0, 0.1264], ["C", 0.1667, 0.1667, 0.1264], ["C", 0.3333, 0.5, 0.1264], ["C", 0.5, 0.8333, 0.1264], ["C", 0.5, 0.3333, 0.1264], ["C", 0.6667, 0.6667, 0.1264], ["C", 0.8333, 0.0, 0.1264], ["C", 0.6667, 0.1667, 0.1264], ["C", 0.8333, 0.5, 0.1264], ["C", 0.0, 0.8333, 0.1264], ["C", 0.0, 0.3333, 0.1264], ["Si", 0.1667, 0.6667, 0.1685], ["Si", 0.3333, 0.0, 0.1685], ["Si", 0.1667, 0.1667, 0.1685], ["Si", 0.3333, 0.5, 0.1685], ["Si", 0.5, 0.8333, 0.1685], ["Si", 0.5, 0.3333, 0.1685], ["Si", 0.6667, 0.6667, 0.1685], ["Si", 0.8333, 0.0, 0.1685], ["Si", 0.6667, 0.1667, 0.1685], ["Si", 0.8333, 0.5, 0.1685], ["Si", 0.0, 0.8333, 0.1685], ["Si", 0.0, 0.3333, 0.1685], ["C", 1.0, 0.5, 0.1824], ["C", 0.1667, 0.8333, 0.1824], ["C", 0.0, 0.0, 0.1824], ["C", 0.1667, 0.3333, 0.1824], ["C", 0.3333, 0.6667, 0.1824], ["C", 0.3333, 0.1667, 0.1824], ["C", 0.5, 0.5, 0.1824], ["C", 0.6667, 0.8333, 0.1824], ["C", 0.5, 1.0, 0.1824], ["C", 0.6667, 0.3333, 0.1824], ["C", 0.8333, 0.6667, 0.1824], ["C", 0.8333, 0.1667, 0.1824], ["Si", 1.0, 0.5, 0.2246], ["Si", 0.1667, 0.8333, 0.2246], ["Si", 0.0, 0.0, 0.2246], ["Si", 0.1667, 0.3333, 0.2246], ["Si", 0.3333, 0.6667, 0.2246], ["Si", 0.3333, 0.1667, 0.2246], ["Si", 0.5, 0.5, 0.2246], ["Si", 0.6667, 0.8333, 0.2246], ["Si", 0.5, 1.0, 0.2246], ["Si", 0.6667, 0.3333, 0.2246], ["Si", 0.8333, 0.6667, 0.2246], ["Si", 0.8333, 0.1667, 0.2246], ["C", 0.1667, 0.6667, 0.2387], ["C", 0.3333, 0.0, 0.2387], ["C", 0.1667, 0.1667, 0.2387], ["C", 0.3333, 0.5, 0.2387], ["C", 0.5, 0.8333, 0.2387], ["C", 0.5, 0.3333, 0.2387], ["C", 0.6667, 0.6667, 0.2387], ["C", 0.8333, 0.0, 0.2387], ["C", 0.6667, 0.1667, 0.2387], ["C", 0.8333, 0.5, 0.2387], ["C", 0.0, 0.8333, 0.2387], ["C", 0.0, 0.3333, 0.2387], ["H", 0.1667, 0.6667, 0.2625], ["H", 0.3333, 0.0, 0.2625], ["H", 0.1667, 0.1667, 0.2625], ["H", 0.3333, 0.5, 0.2625], ["H", 0.5, 0.8333, 0.2625], ["H", 0.5, 0.3333, 0.2625], ["H", 0.6667, 0.6667, 0.2625], ["H", 0.8333, 0.0, 0.2625], ["H", 0.6667, 0.1667, 0.2625], ["H", 0.8333, 0.5, 0.2625], ["H", 0.0, 0.8333, 0.2625], ["H", 0.0, 0.3333, 0.2625], ["O", 0.0589, 0.1961, 0.7037], ["Ti", 0.0168, 0.6622, 0.6708], ["O", 0.5363, 0.8286, 0.9221], ["O", 0.0331, 0.7595, 0.7568], ["O", 0.8365, 0.1681, 0.9643], ["O", 0.4059, 0.7942, 0.8564], ["Al", 0.1412, 0.9526, 0.8314], ["O", 0.2231, 0.7064, 0.9066], ["N", 0.4424, 0.432, 0.7925], ["O", 0.0082, 0.9911, 0.9628], ["Al", 0.6507, 0.6352, 0.8791], ["O", 0.2453, 0.2233, 0.7565], ["Al", 0.0793, 0.1771, 0.8433], ["O", 0.3296, 0.5333, 0.6958], ["O", 0.0596, 0.6126, 0.863], ["Al", 0.3511, 0.1197, 0.6852], ["Al", 0.5672, 0.0024, 0.6837], ["O", 0.6633, 0.8097, 0.6466], ["Al", 0.2219, 0.0037, 0.9448], ["Al", 0.2508, 0.3659, 0.7784], ["Al", 0.5656, 0.8408, 0.8395], ["O", 0.5529, 0.727, 0.7505], ["O", 0.4851, 0.2228, 0.8245], ["O", 0.353, 0.6769, 0.6452], ["O", 0.6707, 0.1429, 0.9156], ["O", 0.987, 0.5081, 0.6474], ["O", 0.7942, 0.4409, 0.705], ["O", 0.5117, 0.4984, 0.8543], ["O", 0.3554, 0.0429, 0.7553], ["Al", 0.5375, 0.1206, 0.7411], ["O", 0.1486, 0.3364, 0.9639], ["O", 0.17, 0.8438, 0.964], ["O", 0.5148, 0.9946, 0.6473], ["O", 0.8042, 0.3368, 0.8598], ["Ti", 0.3774, 0.1882, 0.7806], ["O", 0.8201, 0.9235, 0.7012], ["Al", 0.3634, 0.812, 0.9326], ["Al", 0.7548, 0.3756, 0.7848], ["Al", 0.0462, 0.5561, 0.9013], ["O", 0.0968, 0.6142, 0.7044], ["O", 0.631, 0.0463, 0.8369], ["O", 0.7537, 0.1277, 0.6946], ["Al", 0.4942, 0.3828, 0.9385], ["N", 0.171, 0.4518, 0.7553], ["Ti", 0.6013, 0.6402, 0.7818], ["O", 0.5915, 0.2651, 0.767], ["O", 0.0091, 0.783, 0.8208], ["O", 0.3333, 0.6928, 0.963], ["Al", 0.801, 0.2097, 0.8324], ["Al", 0.1849, 0.1523, 0.7199], ["O", 0.8197, 0.5131, 0.8119], ["Al", 0.0287, 0.4442, 0.7793], ["Ti", 0.2305, 0.586, 0.7241], ["Al", 0.2019, 0.8794, 0.7381], ["O", 0.6886, 0.7977, 0.8565], ["N", 0.2824, 0.9626, 0.8582], ["Al", 0.8295, 0.51, 0.947], ["O", 0.8434, 0.6704, 0.6473], ["Al", 0.9954, 0.3282, 0.9493], ["O", 0.2457, 0.2126, 0.8629], ["N", 0.5274, 0.1408, 0.7001], ["Al", 0.3086, 0.3814, 0.673], ["Ti", 0.8439, 0.2274, 0.8915], ["O", 0.9248, 0.1851, 0.8547], ["Al", 0.5939, 0.6985, 0.9366], ["Ti", 0.9254, 0.9418, 0.9246], ["Ti", 0.2991, 0.1036, 0.8875], ["Ti", 0.8651, 0.6078, 0.732], ["Al", 0.8149, 0.7874, 0.6732], ["N", 0.6501, 0.3487, 0.9575], ["O", 0.7193, 0.5985, 0.752], ["O", 0.8587, 0.2887, 0.7972], ["Ti", 0.4053, 0.3544, 0.8322], ["O", 0.7705, 0.7753, 0.9144], ["O", 0.1255, 0.0075, 0.9109], ["O", 0.9189, 0.7284, 0.6984], ["O", 0.5923, 0.9996, 0.7536], ["O", 0.532, 0.0138, 0.963], ["O", 0.8059, 0.6458, 0.8617], ["Al", 0.8727, 0.5303, 0.8508], ["O", 0.5083, 0.5289, 0.964], ["O", 0.6386, 0.6689, 0.6929], ["O", 0.1675, 0.3258, 0.6478], ["O", 0.3389, 0.2755, 0.6977], ["O", 0.5475, 0.5423, 0.9122], ["O", 0.5211, 0.8315, 0.6972], ["O", 0.858, 0.1757, 0.6462], ["O", 0.3004, 0.7726, 0.7435], ["O", 0.5227, 0.7585, 0.8033], ["O", 0.3344, 0.1502, 0.6478], ["O", 0.8875, 0.5484, 0.9113], ["Ti", 0.4896, 0.6763, 0.6696], ["O", 0.9552, 0.973, 0.6506], ["Al", 0.5268, 0.1572, 0.9362], ["O", 0.4651, 0.2494, 0.9069], ["Al", 0.454, 0.0379, 0.8326], ["N", 0.3553, 0.184, 0.9599], ["O", 0.4668, 0.4949, 0.6486], ["O", 0.971, 0.4751, 0.9646], ["O", 0.2289, 0.0825, 0.8046], ["O", 0.3599, 0.9862, 0.9218], ["Al", 0.2429, 0.7662, 0.8677], ["Al", 0.6498, 0.8032, 0.718], ["Al", 0.9921, 0.6632, 0.7924], ["O", 0.7606, 0.7492, 0.8017], ["O", 0.8364, 0.6594, 0.9648], ["O", 0.1065, 0.5971, 0.8007], ["O", 0.6696, 0.3288, 0.6474], ["N", 0.1967, 0.9923, 0.7085], ["N", 0.9994, 0.3653, 0.9097], ["Al", 0.6808, 0.0037, 0.9392], ["O", 0.4001, 0.926, 0.8011], ["O", 0.1734, 0.305, 0.815], ["Ti", 0.7205, 0.287, 0.6827], ["O", 0.6882, 0.8516, 0.9641], ["Al", 0.847, 0.7972, 0.8366], ["Ti", 0.9116, 0.0995, 0.6792], ["Ti", 0.4571, 0.8432, 0.7736], ["O", 0.8517, 0.0557, 0.9151], ["O", 0.8994, 0.4816, 0.7598], ["O", 0.1495, 0.8074, 0.6481], ["O", 0.9987, 0.9846, 0.844]]}, "definitions": "The barrier for holes is the channel's valence edge less the insulator's, and that for electrons is the insulator's conduction edge less the channel's. By our own rule, the glass's valence edge passes over one filled level for every 20 anions, which in oxides usually puts it 0.2 to 0.7 eV under the highest, and with nitrogen can put it further. Its conduction edge passes over up to as many empty levels that are spread over fewer than ten atoms.", "run_times": ["r²SCAN and HSE06 on the channel's crystal (8 atoms): 8 s on 16 vCPUs (Intel Xeon).", "melt, quench and vibrations of the glass with PET-MAD, 6 runs (121 atoms): 2,040 to 2,513 s each on 4 vCPUs (AMD EPYC).", "r²SCAN relaxation of the glass in the DFT code, 6 runs (121 atoms): 172 to 491 s each on 16 vCPUs (AMD EPYC, Intel Xeon).", "levels of the glass in the DFT code, once with HSE06 and twice with dielectric-dependent PBE0, 6 runs (121 atoms): 249 to 931 s each on 16 vCPUs (AMD EPYC, Intel Xeon).", "melt and quench of the insulator on the channel with PET-MAD, 10 runs (290 atoms): 516 to 2,586 s each on 16 vCPUs (AMD EPYC, Intel Xeon).", "r²SCAN relaxation of the stack in the DFT code, 10 runs (386 atoms): 250 to 949 s each on 16 vCPUs (Intel Xeon)."]}